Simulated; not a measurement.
{"formula": "La2RhS", "space_group": "Cmcm", "property": "relaxed structure and formation energy", "method": {"name": "r²SCAN+rVV10", "program": "dft"}, "notes": ["A learned potential took the relaxation's first steps, and DFT finished it. No distortion of lower symmetry was looked for, except any that an order of spins or orbitals brings, so the crystal may be unstable against one.", "The hull is built from a list of measured and predicted phases of these elements, in the same method. Most of those were relaxed by a learned potential and then loosely by DFT, which in a few left the potential's cell as it was.", "In our tests the cohesive energies of 22 transition metals missed by 0.4 eV per atom on average, and a compound carries its elements' errors in proportion.", "The states at the Fermi level are averaged over about 0.1 eV.", "A label such as La1 counts that element's sites, in the structure's order.", "The formation energy is relative to double hcp La, fcc Rh and orthorhombic S₈.", "Our list of phases has no other structure of this formula, so none was compared."], "structure": {"cell": {"a": 4.016, "b": 23.484, "c": 4.184}, "sites": [["La", "4c", 0, 0.0633, 0.25], ["La", "4c", 0, 0.3166, 0.25], ["Rh", "4c", 0, 0.4544, 0.25], ["S", "4c", 0, 0.1895, 0.25]], "relaxed_in": "r²SCAN+rVV10", "before_relaxation": {"source": "a calculated one from the Alexandria database", "space_group": "Cmcm", "cell": {"a": 4.038, "b": 23.653, "c": 4.197}, "sites": [["La", "4c", 0, 0.0642, 0.25], ["La", "4c", 0, 0.3158, 0.25], ["Rh", "4c", 0, 0.4544, 0.25], ["S", "4c", 0, 0.1897, 0.25]]}}, "values": {"formation_energy_eV_per_atom": -1.558, "energy_above_hull_meV_per_atom": 64, "cohesive_energy_eV_per_atom": 5.9, "band_gap_eV": 0.0, "states_at_fermi_level_per_eV_per_atom": 0.59, "unenhanced_sommerfeld_coefficient_mJ_per_K2_per_mol_of_atoms": 1.39, "density_g_per_cm3": 6.95, "volume_Å3_per_atom": 24.66, "magnetic_order": "none", "dimensions_of_bonding": 3, "is_polar": false, "nearest_neighbours_Å": {"La–S": 2.9, "La–Rh": 2.93}, "neighbours": {"La1": "6 Rh (4 at 2.93 and 2 at 3.25 Å), 1 S at 2.97 Å and 2 La at 3.63 Å", "La2": "5 S (4 at 2.90 and 1 at 2.98 Å), 1 Rh at 3.24 Å and 6 La (2 at 4.02 and 4 at 4.05 Å)", "Rh": "7 La (4 at 2.93, 1 at 3.24 and 2 at 3.25 Å) and 2 Rh at 2.99 Å", "S": "6 La (4 at 2.90, 1 at 2.97 and 1 at 2.98 Å) [SLa₆ octahedron]"}, "lowest_mixture_of_other_formulas": [{"formula": "LaRh", "space_group": "P6_3/mmc", "share_of_atoms": 0.5, "formation_energy_eV_per_atom": -0.777, "structure_is_from": "Alexandria"}, {"formula": "LaS", "space_group": "Fm-3m", "share_of_atoms": 0.5, "formation_energy_eV_per_atom": -2.466, "structure_is_from": "the Materials Project"}], "energy_above_that_mixture_meV_per_atom": 64}, "notes_on_the_results": {"notes": ["Through its 1 S, La1 shares corners with 5 La (La–S–La 87 to 180°). Through its 5 S, La2 shares edges with 8 La, and corners with 9 La (La–S–La 87 to 180°). That count leaves out Rh.", "No lower state came from starting with parallel or opposed spins."], "on_the_method": {"known_error": "On compounds with a large volume per atom in our tests, it missed measured formation enthalpies by 0.06 eV per atom and volumes by 1.7% on average. Its competing phases and elements may have used any of our builds. Put on one zero, their energies agreed within 0.13 meV per atom in nine of ten, but about one magnetic run in fifty ended in another state."}}, "run_times": {"relaxation_and_ground_state": ["The learned potential PET-MAD, first guess at the structure, which DFT may not use (8 atoms): 16 s on 4 vCPUs (Intel Xeon).", "r²SCAN+rVV10 single point, 5 runs (8 atoms): from 12 s (243 k-points, light settings) to 27 s (60 k-points, spin-polarised) on 4 vCPUs (AMD EPYC), summing to 79 s.", "r²SCAN+rVV10 single point, 9 runs: from 8 s (8 atoms, 243 k-points, spin-polarised, light settings) to 38 s (16 atoms, 144 k-points, spin-polarised, light settings) on 16 vCPUs (AMD EPYC), summing to 2.5 min.", "r²SCAN+rVV10 relaxation (8 atoms, 243 k-points, 7 steps): 17 s on 16 vCPUs (AMD EPYC).", "r²SCAN+rVV10 single point with band energies (8 atoms, 240 k-points, bands at 254 k-points): 20 s on 16 vCPUs (AMD EPYC).", "Together these used 56 vCPU-minutes."]}}